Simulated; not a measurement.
{"formula": "BaGeSi", "space_group": "Pmmm", "property": "electric field gradients and quadrupole couplings", "method": {"name": "r²SCAN", "program": "dft", "known_error": "In our tests on 74 crystals, 83 quadrupole couplings of various elements lay typically 10% from the measured ones, and within 25% four times in five, though small ones can be far off."}, "notes": ["The gradients are for atoms at rest. Vzz is the tensor's principal value of largest size. A coupling is the size of eQVzz/h, for the isotope's tabulated quadrupole moment Q (Stone, IAEA, INDC(NDS)-0833, 2021). A site's number counts its element's sites in the structure's order."], "caution": "Some of these results are doubtful; see the notes after them.", "structure": {"cell": {"a": 4.05, "b": 4.942, "c": 8.437}, "sites": [["Ba", "1a", 0, 0, 0], ["Ba", "1d", 0.5, 0, 0.5], ["Ge", "2r", 0, 0.5, 0.2986], ["Si", "2t", 0.5, 0.5, 0.1394]], "relaxed_in": "r²SCAN", "starting_structure": "a calculated one from the Alexandria database"}, "values": {"sites": {"Ba1": {"Vzz_1e21_V_per_m2": -3.47, "asymmetry": 0.18, "Vzz_axis": "along b", "isotope": "137Ba", "quadrupole_coupling_size_MHz": 19.8, "highest_NQR_line_MHz": 9.96}, "Ba2": {"Vzz_1e21_V_per_m2": -0.67, "asymmetry": 0.02, "Vzz_axis": "along c", "isotope": "137Ba", "quadrupole_coupling_size_MHz": 3.83, "highest_NQR_line_MHz": 1.91}, "Ge": {"Vzz_1e21_V_per_m2": -5.71, "asymmetry": 0.43, "isotope": "73Ge", "quadrupole_coupling_size_MHz": 27.1, "highest_NQR_line_MHz": 4.44}, "Si": {"Vzz_1e21_V_per_m2": 1.53, "asymmetry": 0.17}}}, "ground_state": {"method": "r²SCAN", "program": "dft", "energy_above_hull_meV_per_atom": 65, "magnetic_order": "none"}, "notes_on_the_results": {"notes": ["At Ge and Si, a coarser mesh of k-points may change the gradient by up to a quarter, or by 0.04 × 10²¹ V/m² where it is small.", "The remaining notes are on the crystal's structure and ground state.", "Another structure of this formula, one from the Materials Project in space group P2_13, lies 18 meV per atom below the crystal."]}, "run_times": {"this_property": ["r²SCAN single point with electric field gradients, 2 runs (6 atoms): 9 s (1,144 k-points) and 12 s (2,310 k-points) on 16 vCPUs (AMD EPYC)."]}}